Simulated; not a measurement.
{"formula": "FeGe2O4", "space_group": "P4_122", "property": "band gap", "method": {"name": "HSE06, without phonons or spin–orbit coupling", "program": "dft", "known_error": "In our tests on 44 magnetic insulators of 3d metals, HSE06 missed the measured gap, mostly an edge of absorption, by 0.7 eV on average, and was usually too wide."}, "notes": ["The least direct gap is taken within one spin.", "The remaining notes are on the crystal's structure and ground state.", "r²SCAN+U can choose the wrong magnetic order, or give one to a crystal that really has none."], "caution": "The crystal's structure or ground state is in some doubt; see the notes after the results.", "values": {"band_gap_eV": 2.5, "gap_type": "indirect", "valence_top_at": "M", "conduction_bottom_at": "Γ", "least_direct_gap_eV": 2.61, "least_direct_gap_at": "Γ", "sizes_of_the_largest_moments_within_atomic_spheres_μB": {"Fe": 3.43}}, "structure": {"cell": {"a": 6.386, "c": 8.177}, "sites": [["Fe", "4a", 0, 0.2535, 0], ["Ge", "4b", 0.5, 0.2638, 0], ["Ge", "4c", 0.2505, 0.2505, 0.375], ["O", "8d", 0.072, 0.2868, 0.7579], ["O", "8d", 0.29, 0.4882, 0.9878]], "relaxed_in": "r²SCAN+U (U = 2.5 eV on Fe)", "starting_structure": "a calculated one from the Open Quantum Materials Database"}, "ground_state": {"method": "r²SCAN+U", "program": "dft", "energy_above_hull_meV_per_atom": 238, "band_gap_eV": 1.84, "magnetic_order": "ferromagnetic", "kind_of_order_is_decided_in_this_method": false}, "notes_on_the_results": {"notes": ["Both edges belong to the minority spin.", "The remaining notes are on the crystal's structure and ground state.", "The magnetic order is undecided, since the lowest states are too close to rank with confidence.", "The gap depends on the order: in r²SCAN+U and on the same k-points, another state, with opposed spins and no net moment, has a gap that is 0.15 eV wider."]}, "run_times": {"this_property": ["HSE06 single point with band energies (28 atoms, 32 k-points, bands at 1 k-point, spin-polarised): 2.3 min on 16 vCPUs (Intel Xeon)."]}}